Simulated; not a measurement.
{"formula": "CrTeSe", "space_group": "C2/m", "property": "relaxed structure and formation energy", "method": {"name": "r²SCAN+rVV10", "program": "dft", "known_error": "On layered crystals in our tests, it missed measured formation enthalpies by 0.08 eV per atom and volumes by 1.9% on average. Its competing phases and elements may have used any of our builds. Put on one zero, their energies agreed within 0.13 meV per atom in nine of ten, but about one magnetic run in fifty ended in another state."}, "notes": ["A learned potential took the relaxation's first steps, and DFT finished it. No distortion of lower symmetry was looked for, except any that an order of spins or orbitals brings, so the crystal may be unstable against one.", "The values with spin–orbit coupling rest on a further run, with no atom moved and the spins started along c. All the others leave it out.", "The hull is built from a list of measured and predicted phases of these elements, in the same method. Most of those were relaxed by a learned potential and then loosely by DFT, which in a few left the potential's cell as it was.", "In our tests the cohesive energies of 22 transition metals missed by 0.4 eV per atom on average, and a compound carries its elements' errors in proportion.", "The states at the Fermi level are averaged over about 0.1 eV.", "A label such as Cr1 counts that element's sites, in the structure's order.", "Without a U, r²SCAN+rVV10 can turn an insulating sulfide or selenide with moments into a metal, as r²SCAN did GaV₄S₈ in our tests, though most such metals had no gap in HSE06 either.", "r²SCAN+rVV10 can give a metal moments that are too large, or that the real one lacks, and can choose the wrong order.", "r²SCAN's large moments on Cr made several metals' volumes over 5% too large in our tests."], "structure": {"cell": {"a": 12.725, "b": 3.6, "c": 6.306, "beta": 95.46}, "sites": [["Cr", "2a", 0, 0, 0], ["Cr", "2d", 0, 0.5, 0.5], ["Te", "4i", 0.1334, 0, 0.3583], ["Se", "4i", 0.3914, 0, 0.1483]], "relaxed_in": "r²SCAN+rVV10", "before_relaxation": {"source": "a calculated one from the Alexandria database", "space_group": "C2/m", "cell": {"a": 13.223, "b": 3.587, "c": 6.294, "beta": 95.2}, "sites": [["Cr", "2a", 0, 0, 0], ["Cr", "2d", 0, 0.5, 0.5], ["Te", "4i", 0.13, 0, 0.3581], ["Se", "4i", 0.3946, 0, 0.1495]]}}, "values": {"formation_energy_eV_per_atom": -0.485, "energy_above_hull_meV_per_atom": 107, "cohesive_energy_eV_per_atom": 3.47, "band_gap_eV": 0.0, "states_at_fermi_level_per_eV_per_atom": 0.49, "unenhanced_sommerfeld_coefficient_mJ_per_K2_per_mol_of_atoms": 1.15, "density_g_per_cm3": 5.97, "volume_Å3_per_atom": 23.97, "magnetic_order": "ferromagnetic", "kind_of_order_is_decided_in_this_method": true, "net_moment_μB_per_formula_unit": 2.5, "formation_energy_with_spin_orbit_eV_per_atom": -0.487, "band_gap_with_spin_orbit_eV": 0.0, "states_at_fermi_level_with_spin_orbit_per_eV_per_atom": 0.48, "dimensions_of_bonding": 2, "is_polar": false, "nearest_neighbours_Å": {"Cr–Se": 2.5, "Cr–Te": 2.68}, "neighbours": {"Cr1": "4 Se at 2.50 Å and 2 Te at 2.69 Å [CrSe₄Te₂ octahedron]", "Cr2": "2 Se at 2.50 Å and 4 Te at 2.68 Å [CrSe₂Te₄ octahedron, angles 84 to 96°]", "Te": "3 Cr (2 at 2.68 and 1 at 2.69 Å)", "Se": "3 Cr at 2.50 Å"}, "shortest_distances_of_other_pairs_Å": {"Cr–Cr": 3.6}, "lowest_mixture_of_other_formulas": [{"formula": "Cr2Se3", "space_group": "R-3", "share_of_atoms": 0.556, "formation_energy_eV_per_atom": -0.834, "structure_is_from": "the Materials Project"}, {"formula": "Cr5Te8", "space_group": "C2/m", "share_of_atoms": 0.289, "formation_energy_eV_per_atom": -0.442, "structure_is_from": "the Materials Project"}, {"formula": "Te", "share_of_atoms": 0.156}], "energy_above_that_mixture_meV_per_atom": 107}, "notes_on_the_results": {"notes": ["Through its 2 Te and 4 Se, Cr1 shares edges with 6 Cr. Through its 4 Te and 2 Se, Cr2 shares edges with 6 Cr.", "The strongest bonds, judged by their lengths, form layers, and the shortest contact between those is Te–Se at 3.66 Å.", "The formation energy is relative to antiferromagnetic bcc Cr, trigonal Te and trigonal Se.", "Another structure of this formula, one from Alexandria in space group P3m1, lies 32 meV per atom below the crystal. That structure has a formation energy of −0.516 eV per atom and 23.2 Å³ per atom, and is listed with 3 atoms in its primitive cell. On its own mesh of k-points, that structure's gap is zero in r²SCAN+rVV10 (a full calculation may find another magnetic order, and a gap that differs by about 1 eV)."]}, "run_times": {"relaxation_and_ground_state": ["The learned potential PET-OMat, first guess at the structure, which DFT may not use (6 atoms): 10 s on 4 vCPUs (Intel Xeon).", "r²SCAN+rVV10 single point, 2 runs (6 atoms): 10 s (60 k-points, spin-polarised) and 14 s (360 k-points, light settings) on 4 vCPUs (Intel Xeon).", "r²SCAN+rVV10 single point, 13 runs (spin-polarised, light settings): from 8 s (6 atoms, 360 k-points) to 60 s (24 atoms, 96 k-points) on 16 vCPUs, summing to 4.5 min.", "r²SCAN+rVV10 relaxation, 10 runs (spin-polarised): from 10 s (6 atoms, 270 k-points, 2 steps) to 2.1 min (12 atoms, 315 k-points, 8 steps) on 16 vCPUs, summing to 9.6 min.", "r²SCAN+rVV10 single point with band energies (6 atoms, 640 k-points, bands at 429 k-points, spin-polarised): 22 s on 16 vCPUs (AMD EPYC).", "r²SCAN+rVV10 single point with density of states (6 atoms, 128 k-points, 1,024-point k-mesh for the density of states, spin-polarised): 9 s on 16 vCPUs (AMD EPYC).", "r²SCAN+rVV10+SOC single point with density of states (6 atoms, 128 k-points, 1,024-point k-mesh for the density of states): 60 s on 16 vCPUs (Intel Xeon).", "Together these used 4.2 vCPU-hours."]}}